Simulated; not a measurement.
{"formula": "CeCuAl", "space_group": "P-62m", "property": "magnetic ground state among collinear orders", "method": {"name": "r²SCAN", "program": "dft", "known_error": "On compounds of Ce, Yb and the actinides in our tests, it told rightly whether a magnet has a net moment or is an antiferromagnet in 29 of 41, and gave moments to 30 of 43 that have no magnetic order."}, "notes": ["The moments are spins alone, and a site's is that within a sphere whose radius is about 0.4 of its atom's shortest bond.", "A label such as Cu2 counts that element's sites, in the structure's order.", "r²SCAN leaves the 4f electron of trivalent Ce at the Fermi level, which can make an insulator a metal. A partly filled 4f shell has several states in r²SCAN, and a calculation can end in one that is up to 0.1 eV per atom above the lowest.", "r²SCAN can give a metal moments that are too large, or that the real one lacks, and can choose the wrong order.", "The moment on Ce is the spin alone, without the orbital moment, which opposes the spin and is usually larger."], "caution": "Some of these results are doubtful; see the notes after them.", "values": {"magnetic_order": "antiferromagnetic", "kind_of_order_is_decided_in_this_method": true, "net_moment_μB_per_formula_unit": 0.0, "site_moments_μB": {"Ce": [0.93, -0.93], "Cu2": [0.04, -0.04, 0.0]}, "list_of_orders": [{"order": "the ground state's order (spins opposed in 1/3 of the Ce–Ce pairs at 3.65 Å, none at 4.21 Å and 2/3 at 5.18 Å)", "energy_meV_per_magnetic_atom": -7.5}, {"order": "spins opposed in none of the Ce–Ce pairs at 3.65 Å, all at 4.21 Å and none at 5.18 Å", "energy_meV_per_magnetic_atom": -4.9}, {"order": "spins opposed in 2/3 of the Ce–Ce pairs at 3.65 Å, all at 4.21 Å and none at 5.18 Å", "energy_meV_per_magnetic_atom": -0.1}, {"order": "parallel spins", "energy_meV_per_magnetic_atom": 0}]}, "structure": {"cell": {"a": 7.035, "c": 4.231}, "sites": [["Ce", "3f", 0.4238, 0, 0], ["Cu", "1a", 0, 0, 0], ["Cu", "2d", "1/3", "2/3", 0.5], ["Al", "3g", 0.7701, 0, 0.5]], "relaxed_in": "r²SCAN", "starting_structure": "a calculated one from the Materials Project"}, "ground_state": {"method": "r²SCAN", "program": "dft", "energy_above_hull_meV_per_atom": 5}, "notes_on_the_results": {"notes": ["By their coarse meshes of k-points, the list's energies can be several meV off.", "The crystal lies 5 meV per atom above another structure of this formula, one built by analogy with a form of CeAuAl, in space group Pnma.", "Spins are opposed in 1/3 of the Ce–Ce pairs at 3.64 Å and in none at 4.23 Å. The spins form (100) layers 0.9 to 2.6 Å apart, three up and three down.", "This is the lowest state found from ten collinear starts. The list's distances and energies, per Ce, are from rougher runs with fewer k-points, on the structure relaxed from parallel spins. With the two compared states relaxed and with the full k-points, this state lies 7.3 meV per Ce below parallel spins. The list leaves out further states, from +0.3 up.", "In its magnetic order, a distortion shifts atoms by up to 0.01 Å, which is averaged out in the structure that is given."]}}